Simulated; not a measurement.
{"material": "amorphous SiO₂/largely crystalline HfO₂ with an oxide layer of 75% W and 25% Lu", "family": "dipole layers between amorphous silica and largely crystalline hafnia", "design": {"dopant": "Lu", "codopant": "W", "share": 75}, "added_cations_1e14_per_cm2": {"Lu": 1.81, "W": 5.44}, "method": "Learned potentials made this structure. NEP89 quenched the two films, and PET-MAD relaxed them, and then, with every mass set to 25 u, melted the middle of the stack at 5000 K, held it at 3200 K for 4.5 ps, cooled it to 1400 K in 9 ps and then to 100 K, and relaxed it. r²SCAN at 500 eV (PAW, Γ point, dipole correction) then relaxed it for up to 12 steps, towards 0.12 eV/Å. Atoms tagged 0 stayed where the potentials put them, and those tagged 2 moved as one body. The undoped stacks' and crystalline oxides' values were calculated beforehand in the DFT code, with the same PAW files. A threshold shift is the vacuum step of a blank, which is the same stack with a layer of HfO₂, less this stack's.", "check_against_measurements": "This method missed its check: for six elements, differences between mean shifts were 0.32 V off, where 0.25 was allowed and predicting no change gives 0.44. That supports a large change's direction, and not its size. The other quantities are unchecked. No measured shift was compared for Lu. No measured shift was compared for W.", "limits": "There is no silicon channel, gate metal or fixed charge, and the layer was put at the interface by hand. The potentials have no explicit long-range electrostatics. PET-MAD's energies favour large dipoles more than r²SCAN's do, so it probably exaggerates differences between layers. The slab's free faces can set its gap. The melt's height is fixed by an assumed volume for each oxide, which the added thickness mostly repeats.", "note": "This is one small glass. Its step scatters from glass to glass by 0.6 to 1.2 V, depending on the layer, so only the mean of many is a prediction. A state's shares are as the DFT code divides it among the atoms, and another division would give other shares.", "zero_of_the_shifts": "The blank only adds HfO₂ to HfO₂, which should shift nothing, yet its vacuum step lies 0.26 ± 0.05 V from that of the stack with no layer, for an unknown cause. So the zero of these shifts is unsure by about that much, and those from the blank were mostly more negative than the measured ones. This layer's mean shift is negative from the blank and positive from the stack with no layer, so the calculation doesn't show which way it moves a threshold.", "threshold_shift_of_all_cells_V": {"mean": -0.038, "standard_error": 0.074, "cells": 126, "mean_from_the_stack_with_no_layer": 0.243}, "r2SCAN": {"vacuum_step_hafnia_less_silica_eV": -2.003, "slab_gap_eV": 2.394, "highest_filled_state_shares": {"O": 0.88, "Si": 0.04, "Hf": 0.0, "Lu": 0.08, "W": 0.0}, "lowest_empty_state_shares": {"O": 0.39, "Si": 0.01, "Hf": 0.06, "Lu": 0.0, "W": 0.55}, "threshold_shift_V": 1.456, "largest_force_left_eV_per_angstrom": 0.093, "dopants": {"Lu": {"effective_coordination_number": 4.71, "oxygen_bond_angstrom": 2.146, "share_of_its_oxygens_on_Si": 0.8, "share_of_its_oxygens_on_Hf": 0.2}, "W": {"effective_coordination_number": 4.38, "oxygen_bond_angstrom": 1.828, "share_of_its_oxygens_on_Si": 0.12, "share_of_its_oxygens_on_Hf": 0.62}}, "Si_O_Si_bridges": 43, "oxygens_on_one_Si": 10, "O_O_bonds": 0}, "structure_from_the_learned_potentials": {"cell_angstrom": [10.5, 10.5, 30.0], "elements": "O O Si Si O O O O O Si O O O Si Si Si O O Si O Si O O Si O Si O Si O O O O O O O Si Si O Si O Si Si Si O O O Si Si O Si O O O O Si O O Si O O O O O O Si O O O O O Si O Hf O O O O Hf Hf Hf O O O O O Hf O Hf O Hf O O O O Hf Hf O O Hf O O O Hf Hf Hf O O O O Hf O O Hf O O Hf Hf O O O O O O O O Hf O Hf O O O O Hf O O O Hf Hf O Hf O O Hf O O O O O Lu O W O W O O O W O O O O O O Lu O W O O W O O W O", "tags": "01011100010100111110101100111011011000000010000101000001101110110101001122121222111121212111222212121112122211222112112212211112111212212221121211111111111111111111111111111", "positions_angstrom": [[4.548, 9.423, 6.093], [9.663, 3.63, 9.188], [1.286, 8.733, 8.702], [1.644, 2.038, 9.657], [7.032, 9.519, 14.387], [3.134, 1.504, 10.3], [8.358, 1.677, 8.263], [8.595, 7.397, 7.557], [8.01, 4.345, 7.368], [4.222, 6.392, 10.118], [7.079, 8.586, 5.604], [0.71, 1.468, 10.863], [4.397, 6.359, 8.48], [4.321, 5.8, 6.984], [4.4, 7.966, 12.594], [7.224, 7.938, 13.814], [8.835, 8.57, 9.914], [7.794, 4.119, 10.972], [9.224, 4.671, 10.344], [0.946, 1.65, 8.245], [9.347, 7.36, 8.989], [2.76, 8.645, 8.015], [5.827, 1.134, 9.455], [5.285, 2.948, 13.725], [8.089, 6.135, 5.377], [7.242, 4.876, 6.024], [7.196, 10.078, 11.359], [4.488, 2.056, 9.561], [4.333, 9.504, 12.969], [6.336, 0.711, 5.121], [4.293, 7.793, 10.964], [2.742, 5.826, 10.483], [6.229, 2.314, 7.161], [5.793, 7.397, 13.268], [4.54, 3.668, 14.988], [0.662, 1.818, 6.635], [0.393, 9.435, 6.028], [3.767, 2.085, 8.095], [6.037, 2.273, 5.563], [2.039, 2.406, 6.059], [8.977, 3.139, 7.832], [6.831, 1.205, 8.161], [0.775, 10.362, 11.382], [0.237, 0.528, 5.729], [6.647, 10.227, 7.54], [4.456, 2.57, 5.422], [3.451, 2.866, 6.678], [8.474, 9.139, 11.397], [1.895, 8.942, 5.586], [1.732, 4.621, 10.944], [9.952, 2.892, 6.55], [6.951, 3.549, 5.052], [3.434, 4.455, 6.96], [9.718, 8.455, 5.434], [8.378, 7.651, 5.969], [5.151, 3.341, 10.276], [1.802, 3.634, 9.632], [3.227, 8.516, 6.441], [9.792, 9.962, 11.82], [0.104, 4.933, 11.171], [1.745, 10.419, 12.611], [3.613, 6.975, 6.113], [2.289, 3.904, 12.228], [5.598, 5.721, 10.696], [6.135, 9.835, 6.043], [8.776, 6.056, 9.698], [0.512, 7.299, 8.879], [8.247, 7.986, 12.558], [0.296, 9.447, 7.641], [5.799, 5.492, 6.418], [6.169, 4.298, 11.154], [1.334, 9.522, 10.092], [1.509, 0.118, 23.419], [5.344, 8.872, 22.939], [7.754, 6.933, 15.008], [0.14, 0.122, 24.892], [6.564, 7.243, 21.348], [9.346, 1.867, 24.519], [1.508, 7.118, 23.418], [9.346, 8.866, 24.522], [9.586, 6.805, 20.19], [0.414, 7.583, 14.186], [3.92, 10.437, 21.21], [2.473, 1.381, 15.009], [5.389, 7.121, 24.898], [5.305, 5.3, 20.804], [8.2, 0.117, 24.947], [0.409, 5.391, 20.747], [2.62, 1.868, 23.135], [7.733, 7.355, 19.694], [1.366, 1.933, 19.292], [6.075, 5.268, 16.475], [0.141, 7.12, 24.892], [8.2, 3.618, 24.946], [4.093, 8.866, 24.523], [6.757, 7.118, 23.424], [8.768, 9.186, 20.152], [0.093, 5.374, 22.934], [6.889, 0.511, 15.791], [7.868, 1.868, 23.135], [1.039, 0.162, 21.245], [1.108, 9.136, 19.2], [7.798, 3.524, 19.518], [1.508, 3.618, 23.418], [2.822, 3.451, 19.369], [8.2, 7.117, 24.948], [5.389, 0.12, 24.896], [7.869, 5.369, 23.134], [8.517, 4.306, 14.983], [5.143, 1.835, 20.868], [7.871, 8.867, 23.136], [5.389, 3.62, 24.898], [4.093, 5.367, 24.524], [1.341, 7.1, 21.331], [8.171, 4.284, 17.657], [4.093, 1.866, 24.524], [7.547, 0.151, 19.438], [8.971, 1.575, 19.73], [0.094, 8.872, 22.935], [5.342, 5.372, 22.94], [2.575, 8.92, 15.162], [0.14, 3.619, 24.89], [2.948, 3.619, 24.946], [3.821, 8.997, 19.325], [6.546, 3.56, 21.29], [0.087, 2.046, 20.793], [1.406, 5.005, 18.989], [6.758, 0.117, 23.424], [3.843, 1.688, 19.328], [6.425, 0.116, 21.248], [6.263, 8.845, 19.435], [2.948, 0.117, 24.946], [2.46, 0.06, 19.557], [0.093, 1.873, 22.933], [2.622, 8.868, 23.131], [3.002, 3.814, 17.174], [9.345, 5.368, 24.52], [6.757, 3.618, 23.424], [5.342, 1.873, 22.94], [1.366, 5.073, 16.865], [5.896, 2.484, 16.918], [2.947, 7.118, 24.945], [0.133, 8.669, 20.747], [2.621, 5.368, 23.133], [8.738, 1.434, 15.632], [4.365, 1.941, 12.856], [7.766, 7.045, 17.684], [5.935, 4.047, 12.738], [5.841, 0.292, 12.691], [1.422, 3.615, 21.261], [9.636, 2.908, 15.175], [3.185, 7.099, 13.3], [3.11, 10.467, 15.831], [6.425, 1.852, 14.221], [2.112, 6.893, 16.572], [6.501, 1.938, 19.362], [4.908, 8.801, 20.747], [1.625, 5.218, 14.816], [2.508, 0.126, 17.469], [4.202, 7.107, 20.909], [9.463, 3.905, 20.575], [4.899, 0.043, 15.917], [0.064, 2.553, 13.746], [2.172, 1.951, 12.919], [4.732, 4.443, 18.741], [4.951, 3.94, 16.842], [0.257, 3.306, 16.498], [7.001, 5.432, 19.685], [8.169, 5.777, 16.47], [7.456, 10.359, 17.519], [9.934, 5.934, 16.617], [1.935, 7.026, 14.685], [4.012, 3.702, 21.01]]}, "structure_after_r2SCAN": {"cell_angstrom": [10.5, 10.5, 30.0], "elements": "O O Si Si O O O O O Si O O O Si Si Si O O Si O Si O O Si O Si O Si O O O O O O O Si Si O Si O Si Si Si O O O Si Si O Si O O O O Si O O Si O O O O O O Si O O O O O Si O Hf O O O O Hf Hf Hf O O O O O Hf O Hf O Hf O O O O Hf Hf O O Hf O O O Hf Hf Hf O O O O Hf O O Hf O O Hf Hf O O O O O O O O Hf O Hf O O O O Hf O O O Hf Hf O Hf O O Hf O O O O O Lu O W O W O O O W O O O O O O Lu O W O O W O O W O", "tags": "01011100010100111110101100111011011000000010000101000001101110110101001122121222111121212111222212121112122211222112112212211112111212212221121211111111111111111111111111111", "positions_angstrom": [[4.548, 9.423, 6.093], [9.693, 3.644, 9.167], [1.286, 8.733, 8.702], [1.649, 2.059, 9.646], [7.178, 9.476, 14.322], [3.143, 1.541, 10.314], [8.358, 1.677, 8.263], [8.595, 7.397, 7.557], [8.01, 4.345, 7.368], [4.248, 6.407, 10.108], [7.079, 8.586, 5.604], [0.729, 1.471, 10.854], [4.397, 6.359, 8.48], [4.321, 5.8, 6.984], [4.517, 7.95, 12.571], [7.353, 7.899, 13.754], [8.898, 8.603, 9.874], [7.822, 4.103, 10.925], [9.252, 4.68, 10.323], [0.946, 1.65, 8.245], [9.359, 7.361, 8.974], [2.76, 8.645, 8.015], [5.83, 1.135, 9.462], [5.426, 2.935, 13.688], [8.089, 6.135, 5.377], [7.242, 4.876, 6.024], [7.264, 10.047, 11.316], [4.5, 2.07, 9.555], [4.441, 9.482, 12.984], [6.336, 0.711, 5.121], [4.356, 7.808, 10.949], [2.761, 5.863, 10.474], [6.229, 2.314, 7.161], [5.91, 7.37, 13.231], [4.697, 3.629, 14.972], [0.662, 1.818, 6.635], [0.393, 9.435, 6.028], [3.767, 2.085, 8.095], [6.037, 2.273, 5.563], [2.039, 2.406, 6.059], [8.977, 3.139, 7.832], [6.831, 1.205, 8.161], [0.815, 10.366, 11.371], [0.237, 0.528, 5.729], [6.647, 10.227, 7.54], [4.456, 2.57, 5.422], [3.451, 2.866, 6.678], [8.553, 9.124, 11.363], [1.895, 8.942, 5.586], [1.758, 4.647, 10.92], [9.952, 2.892, 6.55], [6.951, 3.549, 5.052], [3.434, 4.455, 6.96], [9.718, 8.455, 5.434], [8.378, 7.651, 5.969], [5.173, 3.363, 10.244], [1.817, 3.652, 9.612], [3.227, 8.516, 6.441], [9.843, 9.961, 11.835], [0.132, 4.95, 11.151], [1.819, 10.408, 12.572], [3.613, 6.975, 6.113], [2.341, 3.926, 12.19], [5.623, 5.731, 10.688], [6.135, 9.835, 6.043], [8.785, 6.069, 9.705], [0.512, 7.299, 8.879], [8.35, 7.932, 12.481], [0.296, 9.447, 7.641], [5.799, 5.492, 6.418], [6.207, 4.306, 11.117], [1.355, 9.526, 10.082], [1.773, 0.061, 23.341], [5.608, 8.816, 22.862], [7.918, 6.891, 14.93], [0.404, 0.065, 24.814], [6.834, 7.205, 21.27], [9.61, 1.811, 24.441], [1.772, 7.062, 23.34], [9.61, 8.81, 24.444], [9.859, 6.761, 20.094], [0.549, 7.554, 14.145], [4.172, 10.375, 21.153], [2.6, 1.339, 14.918], [5.653, 7.064, 24.82], [5.563, 5.258, 20.714], [8.464, 0.061, 24.87], [0.651, 5.34, 20.666], [2.884, 1.811, 23.057], [8.008, 7.303, 19.608], [1.608, 1.882, 19.224], [6.268, 5.252, 16.406], [0.405, 7.064, 24.814], [8.464, 3.562, 24.868], [4.357, 8.81, 24.445], [7.021, 7.062, 23.346], [9.049, 9.142, 20.041], [0.357, 5.317, 22.857], [7.077, 0.477, 15.701], [8.132, 1.812, 23.058], [1.303, 0.104, 21.165], [1.412, 9.044, 19.131], [8.052, 3.469, 19.435], [1.772, 3.562, 23.34], [3.058, 3.406, 19.31], [8.464, 7.061, 24.871], [5.653, 0.063, 24.819], [8.133, 5.312, 23.057], [8.686, 4.261, 14.915], [5.398, 1.796, 20.79], [8.135, 8.811, 23.058], [5.653, 3.563, 24.82], [4.356, 5.311, 24.446], [1.594, 7.038, 21.263], [8.378, 4.245, 17.588], [4.357, 1.81, 24.447], [7.807, 0.102, 19.338], [9.222, 1.522, 19.654], [0.358, 8.816, 22.858], [5.606, 5.316, 22.863], [2.703, 8.885, 15.14], [0.404, 3.563, 24.812], [3.212, 3.562, 24.868], [4.143, 9.004, 19.202], [6.8, 3.506, 21.217], [0.334, 1.998, 20.711], [1.616, 4.939, 18.919], [7.022, 0.06, 23.347], [4.088, 1.654, 19.272], [6.672, 0.04, 21.159], [6.553, 8.792, 19.348], [3.212, 0.061, 24.869], [2.715, 0.009, 19.476], [0.357, 1.816, 22.855], [2.886, 8.812, 23.054], [3.224, 3.781, 17.148], [9.609, 5.311, 24.442], [7.021, 3.562, 23.346], [5.606, 1.817, 22.862], [1.566, 5.002, 16.799], [6.147, 2.466, 16.857], [3.211, 7.061, 24.867], [0.398, 8.612, 20.661], [2.885, 5.312, 23.056], [8.93, 1.372, 15.535], [4.486, 1.948, 12.82], [7.979, 6.992, 17.611], [6.014, 4.064, 12.709], [5.936, 0.278, 12.643], [1.677, 3.562, 21.19], [9.811, 2.862, 15.095], [3.327, 7.062, 13.285], [3.273, 10.447, 15.743], [6.58, 1.849, 14.161], [2.282, 6.828, 16.533], [6.749, 1.883, 19.295], [5.191, 8.775, 20.649], [1.77, 5.178, 14.759], [2.724, 0.136, 17.4], [4.468, 7.093, 20.831], [9.718, 3.848, 20.493], [5.063, 0.056, 15.799], [0.211, 2.544, 13.644], [2.3, 1.943, 12.82], [4.982, 4.428, 18.696], [5.178, 3.907, 16.794], [0.454, 3.245, 16.409], [7.278, 5.38, 19.648], [8.372, 5.734, 16.381], [7.653, 10.34, 17.424], [10.132, 5.895, 16.531], [2.068, 6.992, 14.648], [4.27, 3.658, 20.947]]}, "run_times": ["melt and quench of 2 cells with the learned potential PET-MAD, 64 runs (173 atoms): 2,756 to 6,761 s each on 4 vCPUs (AMD EPYC, Intel Xeon).", "r²SCAN relaxation, 127 runs (173 atoms): 136 to 1,190 s each on 16 vCPUs (AMD EPYC, Intel Xeon).", "HSE06 single point, 4 runs (173 atoms): 491 to 932 s each on 16 vCPUs (AMD EPYC, Intel Xeon)."]}